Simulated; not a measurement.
{"material": "amorphous SiO₂/largely crystalline HfO₂ with an oxide layer of 50% Mg and 50% Rb", "family": "dipole layers between amorphous silica and largely crystalline hafnia", "design": {"dopant": "Rb", "codopant": "Mg", "share": 50}, "added_cations_1e14_per_cm2": {"Mg": 3.63, "Rb": 3.63}, "method": "Learned potentials made this structure. NEP89 quenched the two films, and PET-MAD relaxed them, and then, with every mass set to 25 u, melted the middle of the stack at 5000 K, held it at 3200 K for 4.5 ps, cooled it to 1400 K in 9 ps and then to 100 K, and relaxed it. r²SCAN at 500 eV (PAW, Γ point, dipole correction) then relaxed it for up to 12 steps, towards 0.12 eV/Å. Atoms tagged 0 stayed where the potentials put them, and those tagged 2 moved as one body. The undoped stacks' and crystalline oxides' values were calculated beforehand in the DFT code, with the same PAW files. A threshold shift is the vacuum step of a blank, which is the same stack with a layer of HfO₂, less this stack's.", "check_against_measurements": "This method missed its check: for six elements, differences between mean shifts were 0.32 V off, where 0.25 was allowed and predicting no change gives 0.44. That supports a large change's direction, and not its size. The other quantities are unchecked. No measured shift was compared for Rb.", "limits": "There is no silicon channel, gate metal or fixed charge, and the layer was put at the interface by hand. The potentials have no explicit long-range electrostatics. PET-MAD's energies favour large dipoles more than r²SCAN's do, so it probably exaggerates differences between layers. The slab's free faces can set its gap. The melt's height is fixed by an assumed volume for each oxide, which the added thickness mostly repeats.", "note": "This is one small glass. Its step scatters from glass to glass by 0.6 to 1.2 V, depending on the layer, so only the mean of many is a prediction. A state's shares are as the DFT code divides it among the atoms, and another division would give other shares.", "zero_of_the_shifts": "The blank only adds HfO₂ to HfO₂, which should shift nothing, yet its vacuum step lies 0.26 ± 0.05 V from that of the stack with no layer, for an unknown cause. So the zero of these shifts is unsure by about that much, and those from the blank were mostly more negative than the measured ones.", "threshold_shift_of_all_cells_V": {"mean": -1.329, "standard_error": 0.092, "cells": 126, "mean_from_the_stack_with_no_layer": -1.071}, "r2SCAN": {"vacuum_step_hafnia_less_silica_eV": 0.588, "slab_gap_eV": 3.003, "highest_filled_state_shares": {"O": 0.95, "Si": 0.03, "Hf": 0.01, "Mg": 0.01, "Rb": 0.0}, "lowest_empty_state_shares": {"O": 0.59, "Si": 0.4, "Hf": 0.0, "Mg": 0.0, "Rb": 0.01}, "threshold_shift_V": -1.554, "largest_force_left_eV_per_angstrom": 0.212, "dopants": {"Mg": {"effective_coordination_number": 4.32, "oxygen_bond_angstrom": 2.011, "share_of_its_oxygens_on_Si": 0.61, "share_of_its_oxygens_on_Hf": 0.5}, "Rb": {"effective_coordination_number": 4.94, "oxygen_bond_angstrom": 2.854, "share_of_its_oxygens_on_Si": 0.74, "share_of_its_oxygens_on_Hf": 0.42}}, "Si_O_Si_bridges": 41, "oxygens_on_one_Si": 14, "O_O_bonds": 0}, "HSE06_on_that_structure": {"vacuum_step_hafnia_less_silica_eV": 0.514, "slab_gap_eV": 3.97}, "structure_from_the_learned_potentials": {"cell_angstrom": [10.5, 10.5, 29.0], "elements": "O Si Si Si O O O Si O O O O O O O Si O O Si Si O O Si O O Si O O Si O Si O Si O Si O O O Si O O O O O Si Si O O O Si O O O O Si O O Si O O O O O Si O Si O Si Si Si O O O O Hf O O O Hf Hf O Hf O Hf Hf O O Hf O O O O Hf O O O O Hf Hf O O O Hf O O Hf O O O O Hf O Hf Hf O O Hf Hf Hf O O O O O O O O O Hf O O Hf Hf Hf Hf O O O O Hf O O O O O O Mg Mg O Rb Mg O Rb Rb O Rb O Mg", "tags": "00010101100101010011101101110001011110000001000010010101011110101100010112121211111222221212111212222222112122211212121121221211112122121122211111111111111111", "positions_angstrom": [[7.743, 0.365, 5.759], [9.655, 6.299, 8.377], [7.18, 1.645, 6.634], [8.792, 6.653, 11.397], [1.966, 5.513, 5.961], [2.623, 4.132, 9.766], [10.245, 7.582, 7.592], [2.134, 9.195, 10.52], [1.009, 10.35, 11.028], [6.762, 8.245, 5.564], [7.498, 1.3, 8.212], [10.135, 2.08, 10.995], [8.402, 5.485, 7.727], [6.457, 9.511, 12.724], [0.429, 5.288, 8.299], [8.813, 1.871, 12.025], [3.124, 0.401, 6.985], [3.268, 7.054, 7.723], [0.853, 7.852, 14.968], [3.268, 2.394, 12.418], [7.502, 5.864, 11.701], [9.973, 4.476, 6.007], [3.452, 4.988, 10.848], [2.431, 5.824, 11.733], [5.882, 6.712, 7.552], [9.994, 5.745, 16.537], [8.785, 8.294, 11.851], [7.187, 9.93, 10.288], [1.796, 0.036, 7.855], [5.55, 1.588, 6.434], [4.544, 6.226, 8.31], [1.159, 7.989, 11.09], [3.195, 3.532, 8.402], [9.162, 6.752, 9.803], [1.954, 2.292, 15.411], [7.454, 2.218, 11.351], [10.075, 6.982, 15.502], [1.057, 1.199, 8.75], [6.973, 10.341, 8.761], [4.412, 6.795, 5.425], [4.245, 4.676, 7.927], [9.366, 8.758, 5.573], [4.045, 2.17, 8.51], [4.01, 3.878, 11.92], [7.913, 9.271, 6.153], [8.308, 4.665, 6.33], [7.144, 5.593, 5.526], [2.264, 9.379, 8.9], [4.459, 1.38, 12.626], [2.872, 6.86, 6.145], [5.365, 10.351, 8.403], [4.466, 6.018, 9.982], [7.734, 9.245, 7.802], [3.527, 9.231, 11.212], [6.051, 6.814, 5.94], [2.294, 2.018, 11.138], [7.751, 3.126, 6.304], [7.732, 9.578, 11.818], [0.218, 9.267, 14.475], [1.487, 7.212, 13.599], [8.68, 5.962, 17.533], [1.903, 3.441, 7.39], [7.383, 3.749, 15.998], [0.908, 4.65, 6.867], [10.201, 6.086, 12.06], [1.172, 6.714, 12.107], [0.64, 10.018, 6.884], [0.274, 8.526, 6.393], [4.538, 0.976, 7.552], [0.977, 1.4, 10.433], [1.712, 7.989, 5.755], [8.89, 0.179, 12.251], [6.186, 5.884, 17.967], [2.302, 5.835, 21.754], [10.163, 2.428, 19.405], [10.275, 2.34, 21.547], [3.354, 9.292, 17.917], [2.303, 9.336, 21.757], [4.982, 2.343, 19.514], [4.689, 5.726, 19.355], [8.84, 2.451, 17.785], [10.041, 5.801, 19.498], [0.957, 7.641, 19.753], [3.768, 9.334, 23.154], [6.433, 0.592, 22.052], [7.548, 2.343, 21.755], [5.02, 5.841, 21.57], [6.433, 7.59, 22.053], [0.7, 9.651, 17.677], [5.063, 0.588, 23.527], [1.176, 2.328, 18.15], [7.879, 4.092, 23.571], [7.404, 7.63, 18.327], [6.186, 4.089, 19.888], [0.889, 4.21, 19.914], [7.545, 9.341, 21.757], [8.961, 0.624, 19.521], [3.768, 2.334, 23.154], [9.025, 2.34, 23.135], [10.317, 7.59, 23.502], [7.877, 0.593, 23.57], [10.274, 5.839, 21.547], [3.767, 5.835, 23.152], [5.02, 9.34, 21.571], [3.305, 5.922, 17.839], [2.164, 0.548, 18.062], [2.62, 7.584, 23.571], [6.224, 0.52, 19.914], [2.62, 4.085, 23.57], [5.064, 7.586, 23.528], [1.188, 0.585, 22.035], [8.676, 9.209, 17.821], [10.065, 9.366, 19.397], [1.188, 4.085, 22.032], [3.718, 0.771, 19.356], [2.62, 0.584, 23.575], [7.374, 4.045, 17.979], [9.025, 5.839, 23.135], [9.006, 2.618, 15.535], [3.73, 3.858, 19.201], [10.319, 4.086, 23.503], [8.896, 7.528, 19.692], [10.316, 0.59, 23.503], [5.064, 4.088, 23.528], [0.663, 5.878, 17.715], [5.021, 2.342, 21.571], [3.736, 7.563, 19.661], [2.3, 3.694, 16.082], [4.805, 9.361, 19.406], [6.219, 7.68, 19.924], [2.303, 2.334, 21.756], [2.278, 7.589, 18.108], [1.188, 7.586, 22.032], [9.024, 9.339, 23.135], [7.597, 0.577, 18.036], [7.547, 5.84, 21.755], [10.03, 4.341, 15.836], [8.274, 0.704, 16.063], [7.878, 7.589, 23.569], [6.433, 4.09, 22.053], [10.273, 9.34, 21.547], [6.228, 2.242, 17.934], [0.958, 0.472, 19.918], [8.859, 4.194, 19.49], [2.793, 1.1, 16.195], [6.181, 9.327, 17.874], [4.963, 10.269, 11.804], [10.088, 10.317, 16.044], [0.405, 1.669, 15.485], [5.249, 0.082, 15.245], [10.432, 9.467, 12.529], [2.393, 2.497, 13.783], [6.509, 3.979, 13.311], [6.866, 4.041, 9.678], [8.984, 2.49, 13.512], [3.674, 5.679, 15.082], [2.021, 7.784, 16.042], [2.131, 4.158, 17.993]]}, "structure_after_r2SCAN": {"cell_angstrom": [10.5, 10.5, 29.0], "elements": "O Si Si Si O O O Si O O O O O O O Si O O Si Si O O Si O O Si O O Si O Si O Si O Si O O O Si O O O O O Si Si O O O Si O O O O Si O O Si O O O O O Si O Si O Si Si Si O O O O Hf O O O Hf Hf O Hf O Hf Hf O O Hf O O O O Hf O O O O Hf Hf O O O Hf O O Hf O O O O Hf O Hf Hf O O Hf Hf Hf O O O O O O O O O Hf O O Hf Hf Hf Hf O O O O Hf O O O O O O Mg Mg O Rb Mg O Rb Rb O Rb O Mg", "tags": "00010101100101010011101101110001011110000001000010010101011110101100010112121211111222221212111212222222112122211212121121221211112122121122211111111111111111", "positions_angstrom": [[7.743, 0.365, 5.759], [9.655, 6.299, 8.377], [7.18, 1.645, 6.634], [8.918, 6.699, 11.452], [1.966, 5.513, 5.961], [2.594, 4.214, 9.739], [10.245, 7.582, 7.592], [2.233, 9.072, 10.469], [1.119, 10.226, 11.03], [6.762, 8.245, 5.564], [7.498, 1.3, 8.212], [10.315, 2.027, 10.971], [8.402, 5.485, 7.727], [6.58, 9.437, 12.713], [0.429, 5.288, 8.299], [8.964, 1.942, 11.942], [3.124, 0.401, 6.985], [3.268, 7.054, 7.723], [1.35, 8.39, 14.714], [3.527, 2.399, 12.189], [7.635, 5.953, 11.887], [9.973, 4.476, 6.007], [3.493, 5.021, 10.818], [2.578, 5.759, 11.924], [5.882, 6.712, 7.552], [10.601, 6.211, 16.22], [8.958, 8.368, 11.813], [7.231, 9.943, 10.286], [1.796, 0.036, 7.855], [5.55, 1.588, 6.434], [4.544, 6.226, 8.31], [1.413, 7.681, 10.607], [3.195, 3.532, 8.402], [9.145, 6.699, 9.818], [2.446, 2.74, 15.165], [7.621, 2.275, 11.234], [10.601, 7.518, 15.275], [1.057, 1.199, 8.75], [6.973, 10.341, 8.761], [4.412, 6.795, 5.425], [4.245, 4.676, 7.927], [9.366, 8.758, 5.573], [4.045, 2.17, 8.51], [4.267, 3.836, 11.62], [7.913, 9.271, 6.153], [8.308, 4.665, 6.33], [7.144, 5.593, 5.526], [2.264, 9.379, 8.9], [4.691, 1.36, 12.42], [2.872, 6.86, 6.145], [5.365, 10.351, 8.403], [4.469, 6.088, 9.964], [7.734, 9.245, 7.802], [3.622, 9.126, 11.173], [6.051, 6.814, 5.94], [2.498, 1.904, 10.984], [7.751, 3.126, 6.304], [7.846, 9.61, 11.804], [0.701, 9.834, 14.389], [1.543, 7.859, 13.14], [9.324, 6.431, 17.251], [1.903, 3.441, 7.39], [7.964, 4.302, 15.729], [0.908, 4.65, 6.867], [10.361, 6.15, 12.041], [1.327, 6.786, 11.949], [0.64, 10.018, 6.884], [0.274, 8.526, 6.393], [4.538, 0.976, 7.552], [1.116, 1.299, 10.422], [1.712, 7.989, 5.755], [8.95, 0.252, 12.262], [6.835, 6.448, 17.64], [2.987, 6.378, 21.409], [10.831, 2.97, 19.074], [10.96, 2.883, 21.203], [4.048, 9.812, 17.534], [2.988, 9.878, 21.412], [5.601, 2.894, 19.184], [5.337, 6.28, 19.009], [9.474, 3.005, 17.477], [10.722, 6.319, 19.17], [1.63, 8.147, 19.401], [4.454, 9.877, 22.81], [7.118, 1.134, 21.708], [8.233, 2.885, 21.41], [5.705, 6.383, 21.226], [7.118, 8.132, 21.708], [1.406, 10.074, 17.386], [5.748, 1.131, 23.182], [1.856, 2.858, 17.833], [8.564, 4.634, 23.226], [8.076, 8.16, 17.995], [6.834, 4.634, 19.542], [1.566, 4.753, 19.565], [8.23, 9.884, 21.413], [9.644, 1.154, 19.18], [4.453, 2.877, 22.81], [9.71, 2.882, 22.79], [11.002, 8.132, 23.157], [8.562, 1.135, 23.225], [10.959, 6.381, 21.203], [4.452, 6.377, 22.808], [5.705, 9.883, 21.227], [3.962, 6.47, 17.462], [2.807, 1.045, 17.774], [3.305, 8.127, 23.226], [6.888, 1.057, 19.574], [3.306, 4.627, 23.226], [5.749, 8.129, 23.183], [1.874, 1.127, 21.691], [9.361, 9.757, 17.475], [10.729, 9.874, 19.083], [1.873, 4.627, 21.688], [4.388, 1.285, 19.015], [3.305, 1.127, 23.231], [8.012, 4.595, 17.706], [9.71, 6.381, 22.79], [9.53, 3.117, 15.283], [4.382, 4.413, 18.838], [11.004, 4.629, 23.159], [9.559, 8.059, 19.35], [11.001, 1.132, 23.158], [5.749, 4.631, 23.184], [1.311, 6.348, 17.346], [5.706, 2.884, 21.227], [4.374, 8.105, 19.306], [2.917, 4.176, 15.682], [5.468, 9.883, 19.075], [6.881, 8.225, 19.579], [2.988, 2.876, 21.412], [2.933, 8.137, 17.744], [1.873, 8.128, 21.688], [9.709, 9.882, 22.79], [8.188, 1.122, 17.784], [8.232, 6.383, 21.411], [10.617, 4.857, 15.428], [8.755, 1.232, 15.806], [8.563, 8.132, 23.225], [7.118, 4.633, 21.709], [10.958, 9.882, 21.203], [6.852, 2.78, 17.623], [1.63, 0.99, 19.575], [9.527, 4.72, 19.206], [3.358, 1.581, 15.897], [6.852, 9.854, 17.555], [5.059, 10.141, 11.782], [10.559, 10.807, 15.936], [0.901, 2.158, 15.346], [5.676, 0.315, 15.134], [10.537, 9.608, 12.601], [2.693, 2.733, 13.51], [6.61, 3.863, 13.354], [6.898, 4.232, 9.816], [9.244, 2.712, 13.319], [4.38, 6.22, 14.725], [2.656, 8.228, 15.592], [2.789, 4.696, 17.604]]}, "run_times": ["melt and quench of 2 cells with the learned potential PET-MAD, 64 runs (158 atoms): 4,064 to 5,571 s each on 4 vCPUs (AMD EPYC).", "r²SCAN relaxation, 126 runs (158 atoms): 115 to 1,168 s each on 16 vCPUs (AMD EPYC, Intel Xeon).", "HSE06 single point, 4 runs (158 atoms): 514 to 966 s each on 16 vCPUs (AMD EPYC, Intel Xeon)."]}